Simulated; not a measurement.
{"formula": "YZr5N4", "space_group": "C2/m", "property": "electric field gradients and quadrupole couplings", "method": {"name": "r²SCAN", "program": "dft", "known_error": "In our tests on 74 crystals, 83 quadrupole couplings of various elements lay typically 10% from the measured ones, and within 25% four times in five, though small ones can be far off."}, "notes": ["The gradients are for atoms at rest. Vzz is the tensor's principal value of largest size. A coupling is the size of eQVzz/h, for the isotope's tabulated quadrupole moment Q (Stone, IAEA, INDC(NDS)-0833, 2021). A site's number counts its element's sites in the structure's order."], "caution": "Some of these results are doubtful; see the notes after them.", "values": {"sites": {"Y": {"Vzz_1e21_V_per_m2": -4.73, "asymmetry": 0.51}, "Zr1": {"Vzz_1e21_V_per_m2": 9.86, "asymmetry": 0.09, "isotope": "91Zr", "quadrupole_coupling_size_MHz": 42.0, "highest_NQR_line_MHz": 12.6}, "Zr2": {"Vzz_1e21_V_per_m2": 4.01, "asymmetry": 0.15, "isotope": "91Zr", "quadrupole_coupling_size_MHz": 17.0, "highest_NQR_line_MHz": 5.09}, "Zr3": {"Vzz_1e21_V_per_m2": -3.3, "asymmetry": 0.52, "isotope": "91Zr", "quadrupole_coupling_size_MHz": 14.1, "highest_NQR_line_MHz": 4.03}, "N1": {"Vzz_1e21_V_per_m2": -0.98, "asymmetry": 0.06, "Vzz_axis": "along its bonds to Y and Zr", "isotope": "14N", "quadrupole_coupling_size_MHz": 0.485, "highest_NQR_line_MHz": 0.371}, "N2": {"Vzz_1e21_V_per_m2": -0.27, "asymmetry": 0.53, "Vzz_axis": "along b", "isotope": "14N", "quadrupole_coupling_size_MHz": 0.133, "highest_NQR_line_MHz": 0.117}}}, "structure": {"cell": {"a": 14.073, "b": 3.321, "c": 6.696, "beta": 104.52}, "sites": [["Y", "2a", 0, 0, 0], ["Zr", "2c", 0, 0, 0.5], ["Zr", "4i", 0.3287, 0, 0.6822], ["Zr", "4i", 0.3361, 0, 0.1512], ["N", "4i", 0.1717, 0, 0.0873], ["N", "4i", 0.4947, 0, 0.734]], "relaxed_in": "r²SCAN", "starting_structure": "a calculated one from the Alexandria database"}, "ground_state": {"method": "r²SCAN", "program": "dft", "energy_above_hull_meV_per_atom": 76, "magnetic_order": "none"}, "notes_on_the_results": {"notes": ["By Löwdin's projections, N1's p orbital along the axis of Vzz holds 1.42 electrons, and the two across it 1.38 each on average; N2's p orbital along the axis of Vzz holds 1.42 electrons, and the two across it 1.41 each on average. These counts move charge from anions to cations, so they compare only between sites with like neighbours, and to about 0.03 electron. In our tests an imbalance of under 0.2 electron followed the gradient poorly.", "At Y, Zr1, Zr2 and Zr3, a coarser mesh of k-points may change the gradient by up to a quarter, or by 0.04 × 10²¹ V/m² where it is small."]}, "run_times": {"this_property": ["r²SCAN single point with electric field gradients, 2 runs (10 atoms): 14 s (1,280 k-points) and 28 s (2,916 k-points) on 16 vCPUs (AMD EPYC).", "r²SCAN single point (10 atoms, 600 k-points): 11 s on 16 vCPUs (AMD EPYC).", "Together these used 14 vCPU-minutes."]}}